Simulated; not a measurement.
{"formula": "SnS", "space_group": "Pnma", "property": "relaxed structure and ground state", "method": {"name": "r²SCAN0", "program": "dft", "in_general": "The crystal is relaxed with density functional theory in a plane-wave PAW code, using r²SCAN0, a hybrid of r²SCAN with a quarter of exact exchange, with spin. DFT starts from a learned potential's guess (PET-MAD or PET-OMat) where that lies near the starting structure, and from the starting structure too where the guess goes far. A few collinear magnetic orders are tried wherever a moment survives, and the relaxation keeps the starting symmetry unless such an order lowers it. All this is at 0 K, for perfectly ordered crystals, without zero-point energy, spin–orbit coupling, a Hubbard U or long-range dispersion forces. Here r²SCAN relaxes each crystal first and searches its magnetic orders. r²SCAN0 then relaxes it again on a coarser k-mesh, and its energy is corrected to the usual mesh by the change that r²SCAN shows between the two. In HSE06, where we tested it, that leaves an error of about 2 meV per atom in an insulator, and up to 20 in a metal. Where both functionals give a crystal no moments and a gap of over 0.15 eV, and r²SCAN shows that the coarser mesh displaces its structure, that is corrected in the same way."}, "values": {"volume_Å3_per_atom": 25.57, "density_g_per_cm3": 4.9, "formation_energy_eV_per_atom": -0.458, "band_gap_eV": 2.17, "least_direct_gap_eV": 2.64, "magnetic_order": "none"}, "structure": {"cell": {"a": 11.413, "b": 3.931, "c": 4.56}, "sites": [["Sn", "4c", 0.1231, 0.25, 0.1358], ["S", "4c", 0.3462, 0.25, 0.0086]], "relaxed_in": "r²SCAN0", "starting_structure": "a measured one from the Crystallography Open Database", "before_relaxation": {"space_group": "Pnma", "cell": {"a": 11.2, "b": 3.987, "c": 4.334}, "sites": [["Sn", "4c", 0.1194, 0.25, 0.1198], ["S", "4c", 0.3508, 0.25, 0.0207]]}}, "measured": ["Measured at an unlisted temperature: a = 11.200 Å, b = 3.987 Å and c = 4.334 Å (Zeitschrift für Kristallographie 148, 295, 1978; COD 8104281). The relaxed volume is 5.7% larger. In the measured cell, the relaxed fractional coordinates put every atom within 0.09 Å of its measured place."], "notes_on_the_results": {"notes": ["Relaxed SnS: space group Pnma, 8 atoms in the primitive cell, 25.57 Å³ per atom, 4.90 g/cm³", "Neighbours: Sn has 3 S (1 at 2.61 and 2 at 2.62 Å) [SnS₃ trigonal pyramid]. S has 3 Sn (1 at 2.61 and 2 at 2.62 Å). The shortest Sn–Sn distance is 3.65 Å.", "The strongest bonds, judged by their lengths, form layers, and the shortest contact between those is Sn–S at 3.55 Å.", "Formation energy: −0.458 eV per atom, from grey Sn (space group Fd-3m) and orthorhombic S₈ (space group Fddd).", "Magnetism: no moments.", "r²SCAN had relaxed the crystal to 25.53 Å³ per atom.", "Band gap (r²SCAN0): 2.17 eV, indirect, from a point near k = (0, 0, 0.46) to a point near k = (0, 0.33, 0). The least direct gap is 2.64 eV, at a point near k = (0, 0.32, 0). On this structure r²SCAN's gap is 1.22 eV, and its least direct gap is 1.57 eV. Here k is in the reciprocal axes of the conventional cell."]}, "run_times": {"this_calculation": ["r²SCAN single point, 3 runs (8 atoms): from 4 s (24 k-points) to 32 s (50 k-points, spin-polarised) on 4 vCPUs (AMD EPYC), summing to 53 s.", "r²SCAN relaxation (8 atoms, 50 k-points, 9 steps): 57 s on 4 vCPUs (AMD EPYC).", "r²SCAN relaxation (8 atoms, 192 k-points, 8 steps): 45 s on 16 vCPUs (AMD EPYC).", "r²SCAN0 relaxation (8 atoms, 24 k-points, 8 steps): 3.7 min on 16 vCPUs (AMD EPYC).", "r²SCAN single point with band energies, 3 runs (8 atoms, 50 k-points): from 7 s (bands at 17 k-points) to 16 s (bands at 91 k-points) on 4 vCPUs (AMD EPYC), summing to 37 s.", "r²SCAN0 single point with band energies (8 atoms, 72 k-points, bands at 7 k-points): 1.7 min on 16 vCPUs (AMD EPYC).", "Together these used 1.8 vCPU-hours."]}}